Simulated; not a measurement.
{"step": "Ir(C2H4)2(Cp)* → Ir(C2H4)(Cp)* + C2H4*", "covered_by": "H*, 10 in the cell, or 5.5 a nm²", "abbreviations": {"Cp": "cyclopentadienyl, C5H5"}, "face": "Ir(211)", "about": "Part of a network of reactions for the thermal atomic layer deposition of Ir on itself. The slab was cut from the crystal at rev-vdW-DF2's lattice (a = 3.859 Å), and is 8.5 Å thick, with its lowest 50% of atoms held. It has (111) terraces three atoms wide, between (100) steps. In rev-vdW-DF2's tests of this slab with Cl, CO and an adatom, a finer k-mesh than the energies' moved an energy of adsorption by up to 0.008 eV (0.4%), a wider cell (where the site was the same) by 0.009 eV (0.5%), and more held layers by 0.02 eV (1.2%), where the percentages are of those energies' mean size.", "method": "Plane-wave PAW DFT in our DFT code. rev-vdW-DF2 made the structures and vibrations, from starts that learned potentials proposed, and r²SCAN+rVV10, optB88-vdW and RPBE are single points on those structures. optB88-vdW is close kin to rev-vdW-DF2, so their agreement shows little. RPBE has no dispersion, so it binds large fragments too weakly, to the slab and to each other. A star marks what is adsorbed. Energies are electronic, with no zero-point energy unless they say so. PET-MAD ran with D3 dispersion. The slab is Ir120, with its lowest 60 atoms held, in a cell of 1.82 nm² by 25 Å, with a dipole correction. Its k-mesh is 2×2 shifted for structures and 2×2 shifted for energies, which are extrapolated from a Gaussian smearing of 0.2 eV. Each energy had a search for lower electronic states. rev-vdW-DF2's also tested for a magnet, and the other methods have spin only where it found one. In a bond or a structure the slab's atoms are marked (s) and the layer's (l), and z is from the slab's highest atom under the layer alone. Atoms count as bonded within 1.22 times the sum of their covalent radii plus 0.1 Å, and hollows of different stacking aren't told apart. Wavenumbers are with the slab held still, so by the reduced mass the stretch of a bond to one of its atoms is too low, by up to about half where that atom is much the lighter. The layer is held still too, so the stretch of a heavy atom's bond to one of its light atoms can be several times too low. The layer's copies are spectators, and whatever the equation names is added to them. Every structure has that same count, which stay whole on the slab but are arranged anew, and its energy is taken against the layer alone, as its own search arranged it, which needn't be the lowest way. What is added can squeeze the spectators into the rest of a small cell, which can cost more than on a wide face at this coverage. Only a metal atom that is added, bare or in a complex, may bond to spectators, and not if one of its ligands is their like. Any other bond to one counts as another species, and so as another step. Whether such a layer would form, or last at a process's temperature, isn't tested here. Each reactant and product is at its lowest found, in a cell of its own with the whole layer. But Ir(C2H4)2(Cp)* was sought by landing the free molecule, so a lower form may lie behind a barrier. A path may pass through such a form, and the values still count from the given one.", "the_layer_alone_in_rev-vdW-DF2": {"copies_by_their_bonds": {"H to 2 Ir": 10}}, "search": "The learned potential PET-MAD began 32 scans, tried tops in 96 further arrangements of the spectators, and refined the lowest. Another search began from a low pose of Ir(C2H4)2(Cp)* that DFT had relaxed. DFT tried only the lowest few paths, and a lower one may exist. Moves between sites, of the spectators too, are taken to be faster than the step.", "known_errors": ["Against 15 barriers of small molecules on Ru, Rh, Ir and NiAl, derived from measurements (three are those of functionals that match molecular beams, one of them RPBE), the mean absolute error was 0.41 eV (46% of the mean size) in rev-vdW-DF2, 0.50 (55%) in r²SCAN+rVV10, 0.35 (39%) in optB88-vdW and 0.16 (18%) in RPBE. On average rev-vdW-DF2 put the 7 from the gas 0.56 eV (77%) too low, the 5 splittings on the surface 0.29 eV (31%) too low and the 3 recombinations 0.28 eV (22%) too high. In rev-vdW-DF2, 29 differences between them of over 0.2 eV (0.87 on average) were 58% off, and 86% had the right sign. So rev-vdW-DF2 missed our pass mark (0.2 eV and 25%, with differences under 50% off and 85% right in sign). RPBE met it. Trends between faces are barely tested. No measured case had a halogen, a precursor or a large ligand, or was on Mo or a silicide.", "In all 26 whole reactions that were checked against tabulated enthalpies (of metal halides, carbonyls and RuO₄), all four methods put the way from the gaseous precursor to the film too far uphill, by a mean 1.6 to 1.9 eV a molecule (47% to 57% of the mean size). Their spread doesn't show this error, and how it's shared among the steps is unknown.", "That check is of clean faces. Among spectators only two values were checked, water's binding among O on Ru and CO's barrier to burning among O on Rh (with 0.44 of a layer, against the measured 0.5), and the mean absolute error was 0.18 eV (20% of the mean size) in rev-vdW-DF2, 0.33 (37%) in r²SCAN+rVV10, 0.18 (21%) in optB88-vdW and 0.27 (30%) in RPBE. These are too few for a pass.", "A lower arrangement may exist. A fragment that is no step's reactant has seldom had such a start.", "Of 161 random states and tops on covered faces, a search twice as long from another seed found one lower by over 0.1 eV for 29 (18%), by 1.12 eV at most, and only a higher one for 25. It found one for 1 of the 2 that had none.", "In 14 random cases with no spin in the narrower cells, VASP's r²SCAN+rVV10 gave the saddles' heights over their two ends within 0.008 eV of this program's on average (1.0% of their mean size), and 0.04 eV at worst."], "outcome": "The top is a saddle that was converged on DFT's forces, with a negative curvature along its mode. DFT relaxations from its two sides gave the structures before and after it. Those could stop at 0.05 eV/Å, so either may be a shelf and no true minimum.", "top_above_the_reactants_eV": {"covered": {"r²SCAN+rVV10": 0.38, "optB88-vdW": 0.38, "RPBE": 0.36}}, "top_above_the_free_molecule_eV": {"covered": {"r²SCAN+rVV10": -3.4, "optB88-vdW": -2.49, "RPBE": 0.12, "signs": "differ, but only by RPBE's"}}, "entrance": "PET-MAD pressed the molecule through the layer onto the slab and lifted it off in several ways, and DFT relaxed only the highest point of the lowest one or two, with the height of its centre held and springs that keep its bonds from stretching far, which can raise it. A point whose layer then moved by over 0.8 Å is passed over, so the easiest way in may be lower. It lay 3.3 Å from the slab, and at -0.43 eV against the free molecule in rev-vdW-DF2. So no clear barrier over the gas was seen, but the potential may hide one further in.", "rates": {"about": "By transition-state theory, at kT/h over the highest in free energy of the top and the two sides, with no tunnelling, diffusion or count of equivalent paths. Where two fragments meet, a constant is per site, and is to be multiplied by both coverages. The adsorbate's atoms vibrate harmonically on a rigid slab, with imaginary modes and those under 50 cm⁻¹ raised to that, which understates the entropy of what is loosely bound. They leave out the layer's own vibrations and the entropy of its arrangements. The products apart have no energy here, so no rise to them is counted.", "°C": [200, 300, 400], "forward": {"rev-vdW-DF2_zero_point_change_to_the_top_eV": -0.01, "rev-vdW-DF2_prefactor_over_the_top_at_300_°C_per_s": "7.2e+12", "log10_rate_constant_per_s": {"rev-vdW-DF2": [9.0, 9.7, 10.2], "r²SCAN+rVV10": [8.9, 9.7, 10.2], "optB88-vdW": [8.9, 9.7, 10.2], "RPBE": [9.2, 9.8, 10.3], "range": [0.3, 0.1, 0.1], "range_without_RPBE": [0.1, 0.0, 0.0]}}, "from_the_gas": {"about": "Of an ideal gas that is trapped at every collision, and then either leaves or takes this step, on 15 sites a nm². It assumes a free way to where the path begins, which may be a ready hole in the layer, so the real chance may be orders of magnitude lower.", "collisions_per_site_and_s_at_10_Pa": [4600.0, 4100.0, 3800.0], "log10_chance_per_collision_if_the_way_in_is_free": {"rev-vdW-DF2": [0.0, 0.0, 0.0], "r²SCAN+rVV10": [0.0, 0.0, 0.0], "optB88-vdW": [0.0, 0.0, 0.0], "RPBE": [-7.1, -6.9, -6.7], "range": [7.1, 6.9, 6.7], "range_without_RPBE": [0.0, 0.0, 0.0]}}}, "in_rev-vdW-DF2": {"apart": {"Ir(C2H4)2(Cp)*": "Ir to 5 Ir; C to 1 Ir (×6)"}, "along_the_path": {"before": {"eV_against_the_top_on_the_structures_mesh": -0.36, "parting_Ir1–C5_Å": 2.12, "bonded": "Ir to 5 Ir; C to 1 Ir (×6)"}, "top": {"eV_against_the_top_on_the_structures_mesh": 0.0, "parting_Ir1–C5_Å": 2.32, "bonded": "Ir to 5 Ir; C to 1 Ir (×7)"}, "after": {"eV_against_the_top_on_the_structures_mesh": -0.23, "parting_Ir1–C5_Å": 3.03, "bonded": "Ir to 5 Ir; C to 1 Ir (×7)"}}, "at_the_top": {"bonds_to_the_slab_Å": {"Ir1–Ir(s)": [2.6, 2.63, 2.75, 2.84, 2.85], "C2–Ir(s)": [2.12], "C5–Ir(s)": [2.47], "C11–Ir(s)": [2.13], "C14–Ir(s)": [2.22], "C18–Ir(s)": [2.21], "C20–Ir(s)": [2.18], "C22–Ir(s)": [2.19]}, "own_bonds_Å": {"Ir1–C5": 2.32, "C2–C5": 1.46, "Ir1–C8": 2.13, "C8–C11": 1.49, "Ir1–C16": 2.25, "C14–C16": 1.52, "C16–C18": 1.52, "C18–C20": 1.44, "C14–C22": 1.44, "C20–C22": 1.48}, "bader_charge_e": -0.23, "bader_charges_e": {"Ir1": 0.27, "C2": -0.11, "C5": -0.15, "C8": -0.1, "C11": -0.13, "C14": -0.08, "C16": -0.11, "C18": -0.08, "C20": -0.09, "C22": -0.09}, "work_function_eV": {"the_layer_alone": 5.71, "with_it": 4.65}, "wavenumbers_cm-1": "275i 72 75 82 103 123 133 149 178 192 218 238 302 312 385 409 419 445 512 581 583 589 608 722 734 738 743 819 830 843 845 907 913 915 918 955 962 973 986 1003 1020 1032 1045 1076 1085 1169 1174 1177 1223 1281 1306 1347 1365 1368 1402 1415 2840 2876 2899 2954 2961 2966 2975 3039 3071 3077 3080 3089 3099", "to_the_nearest_spectators_Å": ["H10–H(l) 2.46", "C22–H(l) 2.67", "C20–H(l) 2.67"]}}, "notes": ["The clean face's top is no saddle."], "doubts": ["Some of these results are doubtful; see the notes after them."], "notes_on_the_results": {"doubts": ["Ir(C2H4)2(Cp)* has a ring that lies on the surface, and holds its Ir by only one carbon, so it's well on the way to splitting.", "Ir(C2H4)2(Cp)* on the clean face has a ring that lies on the slab, and holds its Ir by only one carbon, so it's well on the way to splitting.", "In rev-vdW-DF2 1 of 5 starts of Ir(C2H4)2(Cp)* on the clean face didn't stay as they were. The lowest of those became Ir(CH2CH)(C2H4)(Cp)* + H*, 0.21 eV above the given state, which may be short-lived.", "On PET-MAD 14 of 112 starts of Ir(C2H4)2(Cp)* on the clean face broke up, so it may split as it lands. Its state is only the lowest that stayed whole."]}, "run_times": ["a search for a fragment's layers with the learned potential PET-MAD (163 atoms): 3,599 s on 16 vCPUs (AMD EPYC).", "anneals by molecular dynamics, and relaxations with a learned potential, and not DFT (130 atoms): 64 s on one shared H100.", "relaxations with a learned potential, and not DFT (130 atoms): 1 s on one shared H100.", "rev-vdW-DF2 relaxation of a slab in our DFT code, 4 runs (130 atoms): 131 to 173 s each on 16 vCPUs (AMD EPYC).", "rev-vdW-DF2 single point on a slab in our DFT code, with a search for lower electronic states, 4 runs (130 to 153 atoms): 121 to 832 s each on 16 vCPUs (AMD EPYC, Intel Xeon).", "a search for a fragment's poses with the learned potential PET-MAD (143 atoms): 3,011 s on 16 vCPUs (Intel Xeon).", "a search for a step's saddles with the learned potential PET-MAD, 3 runs (143 to 153 atoms): 1,935 to 2,405 s each on 16 vCPUs (AMD EPYC, Intel Xeon).", "a search for a fragment's poses among spectators with the learned potential PET-MAD (153 atoms): 1,939 s on 16 vCPUs (Intel Xeon).", "rev-vdW-DF2 search for a saddle and its ends in our DFT code, with the learned potential PET-MAD choosing the steps, 2 runs (153 atoms): 2,462 to 4,459 s each on 16 vCPUs (AMD EPYC, Intel Xeon).", "r²SCAN+rVV10 single point on a slab in our DFT code, with a search for lower electronic states, 2 runs (130 to 153 atoms): 388 to 549 s each on 16 vCPUs (AMD EPYC, Intel Xeon).", "optB88-vdW single point on a slab in our DFT code, with a search for lower electronic states, 2 runs (130 to 153 atoms): 126 to 171 s each on 16 vCPUs (AMD EPYC, Intel Xeon).", "RPBE single point on a slab in our DFT code, with a search for lower electronic states, 2 runs (130 to 153 atoms): 70 to 77 s each on 16 vCPUs (AMD EPYC).", "rev-vdW-DF2 force constants of an adsorbate by finite differences in our DFT code, 4 runs (153 atoms): 1,502 to 3,152 s each on 16 vCPUs (AMD EPYC, Intel Xeon)."]}